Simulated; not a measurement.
{"material": "amorphous SiO₂/largely crystalline HfO₂ with an oxide layer of 75% Y and 25% Tl", "family": "dipole layers between amorphous silica and largely crystalline hafnia", "design": {"dopant": "Tl", "codopant": "Y", "share": 75}, "added_cations_1e14_per_cm2": {"Tl": 1.81, "Y": 5.44}, "method": "Learned potentials made this structure. NEP89 quenched the two films, and PET-MAD relaxed them, and then, with every mass set to 25 u, melted the middle of the stack at 5000 K, held it at 3200 K for 4.5 ps, cooled it to 1400 K in 9 ps and then to 100 K, and relaxed it. r²SCAN at 500 eV (PAW, Γ point, dipole correction) then relaxed it for up to 12 steps, towards 0.12 eV/Å. Atoms tagged 0 stayed where the potentials put them, and those tagged 2 moved as one body. The undoped stacks' and crystalline oxides' values were calculated beforehand in the DFT code, with the same PAW files. A threshold shift is the vacuum step of a blank, which is the same stack with a layer of HfO₂, less this stack's.", "check_against_measurements": "This method missed its check: for six elements, differences between mean shifts were 0.32 V off, where 0.25 was allowed and predicting no change gives 0.44. That supports a large change's direction, and not its size. The other quantities are unchecked. No measured shift was compared for Tl. Measured with Y alone, in other stacks: −0.14 V for 0.1 nm of its oxide, and −0.22 V for 0.7 nm (Zheng et al., IEEE Transactions on Electron Devices, 2022).", "limits": "There is no silicon channel, gate metal or fixed charge, and the layer was put at the interface by hand. The potentials have no explicit long-range electrostatics. PET-MAD's energies favour large dipoles more than r²SCAN's do, so it probably exaggerates differences between layers. The slab's free faces can set its gap. The melt's height is fixed by an assumed volume for each oxide, which the added thickness mostly repeats.", "note": "This is one small glass. Its step scatters from glass to glass by 0.6 to 1.2 V, depending on the layer, so only the mean of many is a prediction. A state's shares are as the DFT code divides it among the atoms, and another division would give other shares.", "zero_of_the_shifts": "The blank only adds HfO₂ to HfO₂, which should shift nothing, yet its vacuum step lies 0.26 ± 0.05 V from that of the stack with no layer, for an unknown cause. So the zero of these shifts is unsure by about that much, and those from the blank were mostly more negative than the measured ones.", "threshold_shift_of_all_cells_V": {"mean": -0.614, "standard_error": 0.071, "cells": 126, "mean_from_the_stack_with_no_layer": -0.345}, "r2SCAN": {"vacuum_step_hafnia_less_silica_eV": -1.665, "slab_gap_eV": 3.645, "highest_filled_state_shares": {"O": 0.79, "Si": 0.01, "Hf": 0.03, "Tl": 0.15, "Y": 0.02}, "lowest_empty_state_shares": {"O": 0.48, "Si": 0.0, "Hf": 0.51, "Tl": 0.01, "Y": 0.0}, "threshold_shift_V": 0.575, "largest_force_left_eV_per_angstrom": 0.325, "dopants": {"Tl": {"effective_coordination_number": 3.96, "oxygen_bond_angstrom": 2.738, "share_of_its_oxygens_on_Si": 0.3, "share_of_its_oxygens_on_Hf": 0.8}, "Y": {"effective_coordination_number": 4.91, "oxygen_bond_angstrom": 2.244, "share_of_its_oxygens_on_Si": 0.39, "share_of_its_oxygens_on_Hf": 0.61}}, "Si_O_Si_bridges": 42, "oxygens_on_one_Si": 12, "O_O_bonds": 0}, "structure_from_the_learned_potentials": {"cell_angstrom": [10.5, 10.5, 29.0], "elements": "O O O Si O O Si Si O O O O O O Si O O Si Si O O O Si O O Si Si Si Si O O O Si Si O O O O O O O O O Si O Si O O O O O O Si Si Si O Si O Si O Si O O Si O Si Si O O O O O O O Hf Hf O O O Hf O O O Hf O Hf Hf O O O O Hf O Hf O O Hf O Hf O Hf O O Hf O Hf O O O O O O Hf O O O O Hf Hf Hf O O O O O Hf O Hf O O O Hf Hf Hf O O Hf O Hf O O O O O O O O Tl Y O O O Tl Y O Y O O Y O Y Y", "tags": "010101000100110001111001111100000010100001110011001100111000000011110011212111122111122221111111211112222122122221112211222111121211211221221121111111111111111111", "positions_angstrom": [[1.491, 1.993, 8.793], [2.321, 3.684, 10.576], [9.067, 2.102, 5.288], [6.728, 8.621, 10.457], [9.126, 8.83, 7.445], [5.503, 3.996, 11.297], [10.117, 4.784, 8.169], [3.852, 3.66, 6.456], [1.049, 8.034, 7.512], [5.255, 8.623, 9.852], [8.272, 7.332, 5.445], [5.706, 0.946, 8.014], [6.917, 2.033, 9.878], [0.13, 10.229, 8.965], [5.2, 6.271, 7.071], [8.322, 10.027, 5.25], [3.523, 3.583, 8.017], [0.56, 1.078, 9.778], [1.823, 4.133, 12.046], [2.219, 5.697, 12.154], [6.661, 8.98, 12.016], [2.605, 4.09, 5.544], [10.39, 8.672, 8.448], [1.39, 0.703, 11.082], [9.413, 6.588, 11.99], [9.659, 3.648, 10.806], [5.974, 10.09, 18.442], [7.94, 6.018, 11.559], [1.323, 4.971, 5.919], [8.034, 4.657, 5.641], [4.728, 7.453, 6.065], [4.507, 6.543, 8.518], [7.152, 0.854, 8.766], [3.943, 8.838, 6.361], [2.891, 7.566, 10.292], [4.949, 4.838, 6.367], [10.196, 4.729, 9.736], [9.481, 3.463, 7.465], [6.614, 1.457, 5.569], [8.233, 0.871, 7.547], [0.058, 4.29, 5.179], [7.415, 9.963, 9.69], [4.18, 2.036, 10.02], [3.992, 7.915, 9.177], [1.112, 4.947, 7.547], [1.286, 8.006, 5.899], [9.77, 2.125, 10.215], [5.965, 1.791, 12.256], [4.82, 10.1, 5.934], [6.773, 6.34, 7.332], [0.148, 3.86, 12.094], [10.234, 7.788, 9.791], [9.26, 3.594, 5.848], [5.319, 1.043, 6.424], [2.882, 2.798, 9.32], [1.18, 8.043, 12.099], [5.566, 2.472, 10.791], [9.29, 6.03, 7.53], [9.034, 8.709, 5.821], [0.013, 8.662, 5.171], [8.076, 6.075, 6.448], [2.578, 8.879, 5.511], [1.52, 6.485, 5.422], [8.101, 0.973, 5.924], [6.998, 10.154, 14.435], [2.664, 7.247, 11.892], [10.166, 7.912, 11.413], [9.479, 9.255, 11.956], [3.565, 8.89, 7.94], [4.25, 2.17, 6.028], [8.234, 4.364, 11.254], [4.831, 4.224, 14.428], [6.862, 5.507, 23.122], [9.777, 4.112, 18.724], [4.149, 5.744, 23.222], [5.685, 7.169, 17.091], [0.668, 3.94, 15.854], [2.075, 6.8, 15.005], [2.097, 4.136, 19.755], [4.266, 1.841, 23.262], [8.173, 0.392, 23.264], [8.812, 0.248, 17.924], [4.888, 2.928, 19.178], [2.488, 8.612, 15.626], [4.516, 8.304, 15.804], [6.931, 7.434, 22.436], [1.367, 3.7, 21.653], [5.228, 7.457, 23.655], [10.447, 3.624, 23.242], [6.691, 6.867, 15.51], [0.276, 1.856, 18.304], [1.122, 3.639, 17.766], [6.918, 5.9, 12.813], [6.235, 4.012, 18.222], [8.359, 1.521, 20.863], [1.97, 7.119, 20.011], [9.524, 9.214, 23.057], [0.345, 9.603, 19.147], [3.163, 5.761, 18.963], [5.714, 0.75, 17.316], [8.845, 9.231, 19.304], [7.99, 8.192, 23.829], [8.276, 6.317, 21.291], [9.14, 5.244, 22.816], [5.657, 2.09, 21.829], [0.336, 0.073, 17.157], [2.68, 2.25, 22.18], [4.86, 5.531, 21.407], [9.303, 7.427, 18.758], [2.295, 5.156, 22.659], [2.944, 0.133, 23.421], [8.449, 9.147, 21.347], [6.351, 4.012, 21.674], [7.394, 3.958, 19.967], [3.101, 9.369, 21.176], [2.043, 5.463, 17.458], [10.223, 6.904, 23.302], [4.139, 9.07, 22.892], [6.265, 3.93, 13.214], [3.742, 1.457, 18.439], [4.597, 3.791, 23.736], [5.457, 0.151, 23.382], [7.984, 3.431, 22.72], [2.789, 2.622, 17.154], [7.146, 5.854, 18.278], [8.789, 5.698, 19.44], [7.623, 2.747, 17.55], [9.351, 1.936, 22.599], [4.484, 10.035, 19.046], [0.172, 0.486, 23.209], [9.685, 1.223, 13.032], [8.938, 2.201, 19.017], [6.793, 0.251, 21.756], [2.629, 9.062, 19.226], [9.907, 1.192, 15.736], [2.843, 7.484, 23.118], [1.653, 0.354, 21.688], [6.951, 0.017, 19.659], [1.259, 6.961, 21.91], [5.764, 8.905, 21.489], [0.3, 2.002, 21.119], [10.466, 5.287, 21.199], [0.801, 8.93, 22.025], [2.437, 0.827, 19.776], [6.732, 8.723, 17.978], [2.392, 10.023, 14.293], [4.754, 5.286, 17.58], [9.811, 6.772, 15.549], [2.775, 4.794, 15.191], [3.819, 7.622, 18.359], [3.877, 7.705, 12.806], [2.406, 10.079, 17.355], [4.138, 1.291, 14.469], [5.822, 8.052, 13.902], [7.708, 2.887, 14.331], [0.772, 10.3, 12.852], [7.414, 7.097, 10.41], [2.157, 3.425, 13.455], [7.629, 1.079, 15.921], [0.432, 8.887, 16.104], [7.762, 0.343, 12.519], [10.0, 2.899, 14.287]]}, "structure_after_r2SCAN": {"cell_angstrom": [10.5, 10.5, 29.0], "elements": "O O O Si O O Si Si O O O O O O Si O O Si Si O O O Si O O Si Si Si Si O O O Si Si O O O O O O O O O Si O Si O O O O O O Si Si Si O Si O Si O Si O O Si O Si Si O O O O O O O Hf Hf O O O Hf O O O Hf O Hf Hf O O O O Hf O Hf O O Hf O Hf O Hf O O Hf O Hf O O O O O O Hf O O O O Hf Hf Hf O O O O O Hf O Hf O O O Hf Hf Hf O O Hf O Hf O O O O O O O O Tl Y O O O Tl Y O Y O O Y O Y Y", "tags": "010101000100110001111001111100000010100001110011001100111000000011110011212111122111122221111111211112222122122221112211222111121211211221221121111111111111111111", "positions_angstrom": [[1.491, 1.993, 8.793], [2.333, 3.762, 10.514], [9.067, 2.102, 5.288], [6.74, 8.606, 10.39], [9.126, 8.83, 7.445], [5.462, 4.079, 11.16], [10.117, 4.784, 8.169], [3.852, 3.66, 6.456], [1.049, 8.034, 7.512], [5.259, 8.615, 9.821], [8.272, 7.332, 5.445], [5.706, 0.946, 8.014], [6.901, 1.999, 9.916], [0.127, 10.235, 8.955], [5.2, 6.271, 7.071], [8.322, 10.027, 5.25], [3.523, 3.583, 8.017], [0.536, 1.093, 9.757], [1.849, 4.211, 11.981], [2.188, 5.787, 12.121], [6.681, 9.006, 11.931], [2.605, 4.09, 5.544], [10.39, 8.672, 8.448], [1.345, 0.755, 11.085], [9.392, 6.649, 11.991], [9.667, 3.664, 10.777], [5.725, 10.491, 18.237], [7.941, 6.049, 11.52], [1.323, 4.971, 5.919], [8.034, 4.657, 5.641], [4.728, 7.453, 6.065], [4.507, 6.543, 8.518], [7.152, 0.854, 8.766], [3.943, 8.838, 6.361], [2.832, 7.615, 10.241], [4.949, 4.838, 6.367], [10.192, 4.769, 9.731], [9.481, 3.463, 7.465], [6.614, 1.457, 5.569], [8.233, 0.871, 7.547], [0.058, 4.29, 5.179], [7.428, 9.957, 9.647], [4.142, 2.028, 10.005], [3.98, 7.915, 9.166], [1.112, 4.947, 7.547], [1.286, 8.006, 5.899], [9.757, 2.165, 10.134], [5.861, 1.906, 12.238], [4.82, 10.1, 5.934], [6.773, 6.34, 7.332], [0.185, 3.909, 12.036], [10.217, 7.806, 9.794], [9.26, 3.594, 5.848], [5.319, 1.043, 6.424], [2.864, 2.811, 9.302], [1.145, 8.138, 12.09], [5.515, 2.527, 10.749], [9.29, 6.03, 7.53], [9.034, 8.709, 5.821], [0.013, 8.662, 5.171], [8.076, 6.075, 6.448], [2.578, 8.879, 5.511], [1.52, 6.485, 5.422], [8.101, 0.973, 5.924], [6.928, 10.358, 14.253], [2.612, 7.344, 11.847], [10.14, 7.978, 11.41], [9.432, 9.324, 11.918], [3.565, 8.89, 7.94], [4.25, 2.17, 6.028], [8.252, 4.39, 11.251], [4.778, 4.403, 14.418], [6.626, 5.995, 22.893], [9.484, 4.525, 18.488], [3.914, 6.232, 22.993], [5.449, 7.564, 16.921], [0.466, 4.21, 15.613], [2.162, 7.017, 14.925], [1.857, 4.599, 19.506], [4.031, 2.33, 23.032], [7.938, 0.881, 23.035], [8.574, 0.609, 17.665], [4.677, 3.278, 18.88], [2.436, 8.804, 15.667], [4.511, 8.818, 15.6], [6.696, 7.923, 22.206], [1.132, 4.188, 21.424], [4.993, 7.945, 23.426], [10.212, 4.113, 23.012], [6.42, 7.027, 15.418], [-0.03, 2.249, 18.023], [0.829, 4.019, 17.553], [6.888, 5.961, 12.741], [5.95, 4.421, 17.956], [8.127, 1.989, 20.644], [1.796, 7.622, 19.822], [9.289, 9.703, 22.828], [0.118, 10.027, 18.97], [2.742, 6.249, 18.634], [5.459, 1.096, 17.062], [8.577, 9.648, 19.074], [7.755, 8.681, 23.599], [8.041, 6.805, 21.062], [8.905, 5.732, 22.586], [5.422, 2.579, 21.599], [0.137, 0.403, 16.946], [2.445, 2.739, 21.95], [4.625, 6.019, 21.178], [9.044, 7.844, 18.537], [2.06, 5.645, 22.43], [2.709, 0.622, 23.192], [8.214, 9.636, 21.117], [6.116, 4.501, 21.444], [7.11, 4.377, 19.713], [2.859, 9.864, 20.951], [1.468, 5.95, 17.279], [9.988, 7.392, 23.072], [3.904, 9.559, 22.662], [6.14, 4.063, 13.132], [3.486, 1.836, 18.12], [4.362, 4.28, 23.507], [5.222, 0.64, 23.152], [7.75, 3.919, 22.491], [2.611, 3.192, 16.931], [6.822, 6.288, 18.134], [8.511, 6.125, 19.22], [7.344, 3.134, 17.304], [9.116, 2.424, 22.369], [4.24, 10.384, 18.826], [-0.063, 0.975, 22.98], [9.527, 1.434, 12.809], [8.64, 2.62, 18.767], [6.558, 0.739, 21.526], [2.327, 9.565, 19.015], [9.749, 1.372, 15.447], [2.608, 7.973, 22.888], [1.418, 0.843, 21.459], [6.708, 0.514, 19.416], [1.024, 7.45, 21.681], [5.529, 9.394, 21.259], [0.069, 2.495, 20.888], [10.226, 5.771, 20.955], [0.566, 9.419, 21.795], [2.22, 1.312, 19.542], [6.509, 9.11, 17.847], [2.243, 10.171, 14.256], [4.391, 5.747, 17.411], [9.914, 6.938, 15.457], [2.714, 4.922, 15.076], [3.206, 8.138, 17.772], [3.862, 7.818, 12.691], [2.212, 10.713, 17.164], [3.989, 1.363, 14.282], [5.729, 8.275, 13.786], [7.575, 3.104, 14.233], [0.621, 10.461, 12.854], [7.432, 7.095, 10.337], [2.256, 3.5, 13.358], [7.401, 1.338, 15.714], [0.384, 9.077, 16.142], [7.674, 0.452, 12.312], [9.793, 3.112, 14.111]]}, "run_times": ["melt and quench of 2 cells with the learned potential PET-MAD, 64 runs (162 atoms): 1,993 to 5,493 s each on 4 vCPUs (AMD EPYC, Intel Xeon).", "r²SCAN relaxation, 126 runs (162 atoms): 98 to 1,571 s each on 16 vCPUs (AMD EPYC, Intel Xeon).", "HSE06 single point, 3 runs (162 atoms): 834 to 1,563 s each on 16 vCPUs (Intel Xeon)."]}